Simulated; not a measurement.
{"formula": "P3N5", "space_group": "C2/c", "property": "Seebeck coefficient against doping and temperature", "of": {"carriers": "holes"}, "method": {"name": "Boltzmann equation at a constant relaxation time, on HSE06's bands with spin–orbit coupling, as our own script fitted them to its levels and r²SCAN's", "program": "The DFT code and BoltzTraP2 26.3.1", "known_error": "In our only tests with gaps over 1 eV in r²SCAN, on three oxides and TiCoSb, whose gaps reach 2.2 eV, it fell short of all 14 measured coefficients, typically by a third. Our checks add no k-points between the lines that a note describes, so a value can occasionally be off by several times what they show, above all where many bands cross near an edge, as in a supercell."}, "notes": ["Each mass is that of one parabolic band with as many holes and the same conductivity or Seebeck coefficient.", "The values without an axis are for grains of all orientations side by side. In so low a symmetry the axes are the conductivity's principal ones, which are found anew at each doping and temperature.", "While one sign of carrier conducts, the coefficient depends on how the relaxation time changes with energy, and not on its length. The second set of values has scattering in proportion to the density of states, which in doped crystals missed measurements by more, nearly always falling short, and sometimes had the wrong sign.", "The highest power factor is sought among the dopings of 10¹⁷ to 10²¹ per cm³ that give the coefficient the carriers' own sign, and leave the Fermi level within 0.5 eV of the gap.", "Doping only moves the Fermi level in the static crystal's bands, which is crude at 10²¹ per cm³. Phonon drag and polarons are left out, and whether the crystal can be so doped or so heated isn't calculated.", "The remaining notes are on the crystal's structure and ground state.", "A measured crystal that otherwise matches it is reported with a distortion to a lower symmetry, which the calculated one lacks.", "The gap in r²SCAN is typically 20 to 30% too narrow, by our tests."], "structure": {"cell": {"a": 8.132, "b": 5.863, "c": 9.182, "beta": 115.73}, "sites": [["P", "4e", 0, 0.4825, 0.25], ["P", "8f", 0.134, 0.204, 0.0551], ["N", "4a", 0, 0, 0], ["N", "8f", 0.1315, 0.3612, 0.1914], ["N", "8f", 0.1448, 0.3554, 0.9001]], "relaxed_in": "r²SCAN", "starting_structure": "a calculated one from the Materials Project"}, "values": {"net_doping_per_cm3": [1e+18, 1e+19, 1e+20, 1e+21], "seebeck_coefficient_microvolt_per_K": {"300 K": [495, 300, 126, null], "600 K": [596, 399, 213, null], "900 K": [672, 474, 283, null]}, "seebeck_coefficient_with_scattering_by_density_of_states_microvolt_per_K": {"300 K": [445, 250, 83, null], "600 K": [530, 333, 144, null], "900 K": [586, 388, 195, null]}, "seebeck_coefficient_by_axis_microvolt_per_K": {"best conducting": {"300 K": [498, 302, 129, null], "600 K": [602, 404, 218, null], "900 K": [677, 480, 289, null]}, "second": {"300 K": [491, 296, 121, null], "600 K": [584, 387, 199, null], "900 K": [654, 456, 265, null]}, "third": {"300 K": [495, 300, 126, null], "600 K": [602, 405, 220, null], "900 K": [null, null, null, null]}}, "conductivity_over_relaxation_time_1e18_per_ohm_m_s": {"300 K": [0.028, 0.28, 2.6, null], "600 K": [0.024, 0.24, 2.3, null], "900 K": [0.02, 0.2, 1.9, null]}, "conductivity_over_relaxation_time_by_axis_1e18_per_ohm_m_s": {"best conducting": {"300 K": [0.04, 0.4, 3.8, 29], "600 K": [0.036, 0.36, 3.5, null], "900 K": [0.03, 0.3, 2.9, null]}, "second": {"300 K": [0.026, 0.26, 2.4, null], "600 K": [0.022, 0.21, 2.0, null], "900 K": [0.016, 0.16, 1.5, null]}, "third": {"300 K": [0.017, 0.17, 1.6, null], "600 K": [0.015, 0.15, 1.5, null], "900 K": [null, null, null, null]}}, "fermi_level_below_the_valence_band_top_eV": {"300 K": [-0.08, -0.02, 0.07, 0.27], "600 K": [-0.23, -0.11, 0.03, 0.24], "900 K": [-0.41, -0.23, -0.04, 0.2]}, "conductivity_mass_in_electron_masses": {"300 K": [1.0, 1.0, 1.1, null], "600 K": [1.2, 1.2, 1.2, null], "900 K": [1.4, 1.4, 1.5, null]}, "seebeck_mass_in_electron_masses": {"300 K": [1.0, 1.0, 1.0, null], "600 K": [1.1, 1.1, 1.2, null], "900 K": [1.3, 1.3, 1.4, null]}, "highest_power_factor_over_relaxation_time_1e10_W_per_m_K2_s": {"300 K": null, "600 K": null, "900 K": null}, "doping_at_that_power_factor_per_cm3": {"300 K": null, "600 K": null, "900 K": null}, "seebeck_coefficient_at_that_power_factor_microvolt_per_K": {"300 K": null, "600 K": null, "900 K": null}, "with_a_coefficient_of_at_least_100_microvolt_per_K": {"highest_power_factor_over_relaxation_time_1e10_W_per_m_K2_s": {"300 K": null, "600 K": null}, "doping_at_that_power_factor_per_cm3": {"300 K": null, "600 K": null}, "seebeck_coefficient_at_that_power_factor_microvolt_per_K": {"300 K": null, "600 K": null}}, "gap_of_these_bands_eV": 5.06}, "ground_state": {"method": "r²SCAN", "program": "dft", "energy_above_hull_meV_per_atom": 0, "magnetic_order": "none"}, "notes_on_the_results": {"notes": ["The bands are r²SCAN's, corrected by a fit to HSE06's own levels at 46 k-points. Near the edges the fit misses a point that is left out of it by about 1 meV, on average.", "The bands have a gap of 5.06 eV, against a gap of 4.15 eV in r²SCAN with spin–orbit coupling.", "Within 0.3 eV of their top, the valence bands have maxima at Γ (one valley) and at the zone-boundary point k = (0.5, 0.5, 0) (2 valleys, 0.27 eV lower). Here k is in the reciprocal axes of the conventional cell. Valleys with a barrier of under 15 meV between them count as one. Where two bands cross, the interpolation can make the crossing look like a valley.", "The sums count the calculated bands' states within 1.2 eV of the band edges, with BoltzTraP2's limit on the Fermi function's argument (fd._FD_XMAX) set to 60. For the second set, our script finds the mean squared velocity at each energy in bins of 0.005 meV, on up to eight randomly shifted k-meshes.", "BoltzTraP2 interpolated the bands from 3,832 k-points that symmetry leaves distinct, and misses further points near the edges by about 1 meV. The crystal's lattice planes lie up to 8.3 Å apart, so each k-point near a band edge was put on a line of 16 across the zone, at right angles to those planes. As a check, the sums were repeated with lines of half as many, and with a Fourier series that is smoother from one line to the next, each time with other random shifts. That changes the given tables of Seebeck coefficients and conductivities by 5% or less, with a coefficient's size taken as at least 86 μV/K and at most 500. Any that it changes by over 5%, or doesn't give, is null, as is an axis's coefficient wherever its conductivity is. So is any mass or power factor that rests on one, or itself changes by over 10%, or whose best doping isn't settled."]}, "run_times": {"this_property": ["r²SCAN+SOC single point with band energies, 7 runs (16 atoms, 50 k-points): from 9 s (bands at 12 k-points) to 33 s (bands at 135 k-points) on 16 vCPUs (AMD EPYC), summing to 2.5 min.", "Gaussian-process model of a hybrid's correction to the bands, 3 runs: 1 to 2 s each on 4 vCPUs (AMD EPYC), summing to 5 s.", "HSE06+SOC single point with band energies, 2 runs (16 atoms, 30 k-points, light settings): 63 s (bands at 15 k-points) and 81 s (bands at 19 k-points) on 16 vCPUs (AMD EPYC).", "r²SCAN+SOC single point with band energies, 20 runs (16 atoms, 50 k-points): from 24 s to 61 s (both of those: bands at 166 k-points) on 16 vCPUs (Intel Xeon), summing to 13 min.", "BoltzTraP2, band interpolation and Boltzmann transport, 3 runs (16 atoms, 7 bands): from 25 s (1,920 irreducible k-points) to 85 s (3,832 irreducible k-points) on 4 vCPUs (Intel Xeon), summing to 3.0 min.", "BoltzTraP2, band interpolation and search for valleys (16 atoms, 7 bands, 516 irreducible k-points): 4 s on 4 vCPUs (Intel Xeon).", "Together these used 4.9 vCPU-hours."]}}